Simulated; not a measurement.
{"material": "Im-3m Cs(100) on Fm-3m Ir(100)", "family": "joints between two conductors", "design": {"substrate": "Ir", "film": "Cs", "fit": 1}, "method": "One abrupt interface between two stoichiometric slabs in vacuum, at 0 K, with the film strained to the substrate. Indices are on the axes of each space group's standard setting. Each crystal was relaxed beforehand in r²SCAN+rVV10 in VASP. The learned potential PET-MAD ranked its faces and endings, and with D3 chose the arrangement, and but for magnetic metals and some other magnets set the film's thinning and inner displacements and each slab's far face, which DFT holds as they are. r²SCAN+rVV10 in our DFT code (PAW, 480 eV, dipole correction) relaxed up to 6 Å on each side of the interface, and the same atoms of each slab alone, for up to three pairs of endings. The values are those of the pair with the highest work of separation less the cost of its two cuts, which is the potential's less what the bare slabs gain in DFT.", "check_against_measurements": {"summary": "The works were compared with published values for 30 pairs. The 6 pairs of solid elements, whose values rest on estimated surface energies, were 0.27 J/m² off (root mean square), but the 24 of a metal on a carbide, nitride or boride, mostly measured as liquid drops and then raised by 28% (the median by which the solid metals' calculated surface energies exceed their liquids' measured surface tensions), were 1.3 J/m² too high on average, and their differences hardly beat predicting none (1.15 against 1.26 J/m²). The work functions of 41 faces, nearly all of elements, were 0.31 eV off, and 0.11 eV too low on average. Works between other compounds, and the distance, are unchecked. About a fifth of the library was added after this comparison: most of its magnets, ordered alloys and semimetals, every crystal of over 24 atoms, and those with Pr, Nd or a noble gas.", "properties": {"work of separation": {"bar": "missed, with an error in a change of 1.18 J/m², against a bar of 0.45 and 1.44 for predicting no change", "least_change_taken_as_resolved": "1.45 J/m²"}, "contact potential": {"bar": "missed, with an error in a change of 0.41 eV, against a bar of 0.30 and 0.82 for predicting no change", "least_change_taken_as_resolved": "0.45 eV"}}}, "warnings": ["Nothing tests how far the two crystals would react in time, or whether this interface could be grown. Other faces, endings or oxygen contents can give very different values."], "caution": "Some of these results are doubtful; see the notes after them.", "substrate": {"formula": "Ir", "space_group": "Fm-3m", "lattice_lengths_A": [3.833, 3.833, 3.833], "face": "(100)", "cells_in_the_ending": 1, "outer_planes_before_relaxing": "Ir, Ir at 1.9 Å", "bare_work_function_eV": 5.74}, "film": {"formula": "Cs", "space_group": "Im-3m", "lattice_lengths_A": [6.161, 6.161, 6.161], "face": "(100)", "cells_in_the_ending": 1, "outer_planes_before_relaxing": "Cs, Cs at 3.1 Å", "note": "The lattice lengths are the unstrained crystal's, and the bare levels the strained film's.", "bare_work_function_eV": 2.07}, "fit": "1 cell of Cs(100) on 5 of Ir(100), with [010] along [01-3], in 36.7 Å² and 39 atoms; the film is strained by −1.6% and −1.6% in the plane and +0.3% along its normal", "values": {"work_of_separation_J_per_m2": 1.75, "shortest_distance_across_A": 3.26, "contact_potential_eV": -3.67}, "standard_errors": {}, "definitions": {"work_of_separation_J_per_m2": "The energy to part the interface into two relaxed slabs, with the film still strained.", "shortest_distance_across_A": "The shortest distance between an atom of the substrate and one of the film.", "contact_potential_eV": "The film's work function less the substrate's, on the bare faces that join."}, "search": ["the learned potential PET-MAD, with D3's dispersion, relaxed 32 placings, and has a work of separation of 0.91 J/m² for this one"], "other_endings": [], "bonding": "shortest distance across 3.26 Å (Cs–Ir, the film's atom first); contacts within 1.17 times their covalent radii and 0.7 Å of both atoms' shortest: Cs–Ir 10.9 per nm² at 3.26–3.32 Å", "structure": {"cell_A": [[2.71, 5.42, 0.0], [-5.42, 2.71, 0.0], [0.0, 0.0, 38.4]], "symbols": "Ir Ir Ir Ir Ir Ir Ir Ir Ir Ir Ir Ir Ir Ir Ir Ir Ir Ir Ir Ir Ir Ir Ir Ir Ir Ir Ir Ir Ir Ir Ir Ir Ir Ir Ir Cs Cs Cs Cs", "substrate_atoms": 35, "positions_from_the_learned_potential_A": [[-2.7, 2.7, 7.31], [-1.35, 4.06, 9.13], [-2.71, 2.71, 11.06], [-1.36, 4.07, 12.99], [-2.71, 2.71, 14.92], [-1.37, 4.08, 16.86], [-2.71, 2.71, 18.71], [-2.7, 5.41, 7.31], [-1.35, 6.77, 9.13], [-2.71, 5.42, 11.06], [-1.36, 6.78, 12.99], [-2.71, 5.43, 14.92], [-1.34, 6.77, 16.86], [-2.72, 5.43, 18.7], [-2.7, 8.12, 7.31], [-4.06, 4.06, 9.13], [-2.71, 8.13, 11.06], [-4.07, 4.07, 12.99], [-5.42, 2.71, 14.92], [-4.06, 4.07, 16.85], [-2.71, 8.12, 18.66], [0.01, 2.7, 7.31], [1.36, 4.06, 9.13], [0.0, 2.71, 11.06], [1.36, 4.07, 12.99], [-0.0, 2.71, 14.92], [1.36, 4.07, 16.84], [-0.0, 2.72, 18.66], [0.01, 5.41, 7.31], [-1.35, 1.35, 9.13], [0.0, 5.42, 11.06], [-1.36, 1.36, 12.99], [-0.0, 5.42, 14.92], [-1.36, 1.36, 16.85], [0.01, 5.41, 18.7], [-1.44, 5.29, 31.09], [-0.1, 1.21, 27.9], [-1.42, 5.27, 24.8], [0.02, 1.34, 21.58]], "relaxed_positions_A": [[-2.7, 2.7, 7.31], [-1.35, 4.06, 9.13], [-2.71, 2.71, 11.06], [-1.36, 4.07, 12.99], [-2.71, 2.71, 14.9], [-1.37, 4.06, 16.86], [-2.71, 2.71, 18.71], [-2.7, 5.41, 7.31], [-1.35, 6.77, 9.13], [-2.71, 5.42, 11.06], [-1.36, 6.78, 12.99], [-2.71, 5.42, 14.91], [-1.34, 6.77, 16.85], [-2.73, 5.42, 18.67], [-2.7, 8.12, 7.31], [-4.06, 4.06, 9.13], [-2.71, 8.13, 11.06], [-4.07, 4.07, 12.99], [-5.42, 2.71, 14.91], [-4.06, 4.05, 16.86], [-2.71, 8.11, 18.66], [0.01, 2.7, 7.31], [1.36, 4.06, 9.13], [0.0, 2.71, 11.06], [1.36, 4.07, 12.99], [0.0, 2.71, 14.91], [1.35, 4.06, 16.83], [0.0, 2.73, 18.67], [0.01, 5.41, 7.31], [-1.35, 1.35, 9.13], [0.0, 5.42, 11.06], [-1.36, 1.36, 12.99], [-0.0, 5.42, 14.91], [-1.35, 1.37, 16.86], [0.02, 5.42, 18.67], [-1.41, 5.3, 30.42], [-0.07, 1.22, 27.23], [-1.37, 5.34, 21.68], [-0.02, 1.3, 21.64]], "largest_force_eV_per_A": 0.02}, "notes_on_the_results": {"warnings": ["The joined cell has rearranged, moving an atom of Cs in Cs by 2.4 Å, and another search could end elsewhere."]}, "run_times": ["structure search with the learned potential PET-MAD and D3 (39 atoms): 78 s on 16 vCPUs (AMD EPYC).", "r²SCAN+rVV10 relaxation of a slab in our DFT code, 2 runs (35 to 39 atoms): 26 to 242 s each on 16 vCPUs (AMD EPYC).", "r²SCAN+rVV10 single point of a slab in our DFT code, 2 runs (35 to 39 atoms): 47 to 82 s each on 16 vCPUs (AMD EPYC).", "r²SCAN+rVV10 relaxation of a slab in our DFT code (4 atoms): 23 s on 16 vCPUs (Intel Xeon).", "r²SCAN+rVV10 single point of a slab in our DFT code (4 atoms): 15 s on 16 vCPUs (AMD EPYC)."]}